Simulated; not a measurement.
{"formula": "BiIBr4", "space_group": "C2/c", "property": "refractive index and optical absorption", "method": {"name": "r²SCAN+rVV10 by independent particles, moved to HSE06's gap, without excitons, local fields, phonons or spin–orbit coupling", "program": "dft", "known_error": "In our tests on 54 crystals with direct gaps over 1.2 eV, it missed the refractive index measured below the gap by 3% on average, while Abbe numbers were about a quarter too high, and absorption near the edge was often only half the measured."}, "notes": ["Local fields would lower the index and the absorption most for light polarised perpendicular to its layers. In our tests on four layered semiconductors, that index less the one within the layers was 0.2 to 0.6 too high, so a large birefringence may be half the real one, and a small one many times too small or of the wrong sign. If p, d or f levels of Bi and I form a band edge, spin–orbit coupling mixes them, which can brighten a weak or forbidden transition, though not one that parity forbids, and can shrink the spread between polarisations.", "The onsets share the error of HSE06's gap. In our tests on 56 compounds of Tl, Pb or Bi, HSE06 without spin–orbit coupling missed the measured gap by 0.5 eV on average, and was usually too wide.", "Coordinates of k are in the reciprocal axes of the conventional cell.", "The remaining notes are on the crystal's structure and ground state.", "The gap of a halide in r²SCAN+rVV10 is typically 25 to 35% too narrow, by our tests.", "With spin–orbit coupling a gap in r²SCAN+rVV10 is usually too narrow, so it needn't be nearer the real one than the gap without."], "caution": "Some of these results are doubtful; see the notes after them.", "values": {"refractive_index_at_long_wavelengths": 2.24, "electronic_permittivity": 5.01, "refractive_index_at_589_nm": 2.4, "refractive_index_at_589_nm_by_polarisation": {"along b": 2.17, "at 40° from c": 2.17, "at 43° from a": 2.81}, "birefringence_at_long_wavelengths": 0.505, "birefringence_at_589_nm": 0.64, "abbe_number": 9.5, "onset_of_direct_absorption_at_1_per_μm_eV": 3.07, "onset_above_band_gap_eV": 0.38, "onset_of_direct_absorption_at_10_per_μm_eV": 3.66, "direct_absorption_at_589_nm_per_μm": 0, "efficiency_of_an_ideal_solar_cell_0.5_μm_thick_by_direct_absorption_percent": 3.6}, "structure": {"cell": {"a": 6.532, "b": 20.442, "c": 6.994, "beta": 92.8}, "sites": [["Bi", "4e", 0, 0.0588, 0.25], ["I", "4e", 0, 0.6652, 0.25], ["Br", "8f", 0.162, 0.1623, 0.0061], ["Br", "8f", 0.2576, 0.036, 0.5937]], "relaxed_in": "r²SCAN+rVV10", "starting_structure": "a calculated one from the Alexandria database"}, "ground_state": {"method": "r²SCAN+rVV10", "program": "dft", "energy_above_hull_meV_per_atom": 50, "magnetic_order": "none"}, "notes_on_the_results": {"notes": ["Every transition is moved up by 0.62 eV, which makes the least direct gap 2.86 eV, as in HSE06. The band gap in HSE06 is 2.69 eV, and without phonons nothing is absorbed between the two.", "The transition across r²SCAN+rVV10's least direct gap, at a point near k = (0.53, 0.01, −0.04), is weak: its Kane energy 2|p|²/m is 0.01 eV, as a mean over polarisations. The first transition at that point whose mean Kane energy is 1 eV or more lies 0.88 eV higher.", "Some polarisation reaches 1 per μm at 3.05 eV, and at 3.17 eV all of them do, a spread of 0.11 eV. The first polarisation lies at 39° from c and the last at 43° from a, 83° apart.", "Up to 10 eV, the mean ε₂, smoothed by 0.1 eV, has a peak of 10 at 4.6 eV.", "Sunlight (AM1.5G) offers 4.1 mA/cm² above the band gap of 2.69 eV, of which a film 500 nm thick on a mirror, with no reflection at its front, absorbs 1.7 by direct transitions. With only the radiative loss of a perfect absorber with that gap, a film's efficiency would be 3.6%.", "Spin–orbit coupling, which is left out, narrows the least direct gap by 0.78 eV, and may move the onsets by as much. The absorption at 589 nm could then be much stronger. The Abbe number would be lower, with the edge so near to blue light. A solar cell's efficiency could be far from this one.", "The remaining notes are on the crystal's structure and ground state.", "The crystal's relaxation moved far from the starting structure."]}, "run_times": {"this_property": ["HSE06 single point with band energies (12 atoms, 36 k-points, bands at 6 k-points): 36 s on 32 vCPUs (Intel Xeon).", "r²SCAN+rVV10 single point with independent-particle optics (12 atoms, 36 k-points, 139 bands, k·p interpolation between the k-points): 88 s on 4 vCPUs (Intel Xeon).", "r²SCAN+rVV10 single point with independent-particle optics (12 atoms, 36 k-points, 1 k-point for the optics, 26 empty bands): 50 s on 4 vCPUs (Intel Xeon).", "Together these used 28 vCPU-minutes."]}}